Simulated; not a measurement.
{"material": "amorphous Hf₇₇Ti₂₃ oxide", "nominal_atomic_percent": {"Hf": 25.67, "O": 66.67, "Ti": 7.67}, "how_its_cells_were_made": "The learned potential PET-MAD-S 1.6 cooled 6 melts of about 102 atoms (starting temperature 4100 to 4400 K) at 91 to 97 K/ps, with its pressure corrected to DFT's, to 45% of their starting temperature, and then to 300 K in a few ps. VASP, in r²SCAN+rVV10 without spin, then relaxed each glass's atoms and volume at 0 K. Springs kept the hot anions from pairing. So fast a quench leaves more disorder than a real glass has, and the composition may really crystallise or unmix.", "cell": "Number 4 of 6. One cell's values scatter about the glass's.", "atoms_in_the_cell": {"Hf": 26, "O": 68, "Ti": 8}, "structure": {"method": "A learned potential's quench, last relaxed in r²SCAN+rVV10 by our DFT code.", "cubic_cell_side_angstrom": 10.588, "positions_angstrom": {"Hf": [[0.48, 6.99, 7.37], [6.29, 2.66, 5.31], [8.53, 2.45, 2.22], [9.45, 9.92, 1.81], [1.92, 0.22, 2.65], [6.19, 10.22, 7.44], [7.07, 0.53, 10.51], [5.39, 10.43, 3.63], [8.68, 2.1, 7.71], [1.3, 3.31, 7.7], [6.77, 3.74, 10.07], [8.97, 4.69, 5.17], [6.98, 6.51, 7.22], [3.74, 5.86, 0.6], [3.25, 0.38, 6.11], [0.53, 2.17, 4.79], [3.25, 4.46, 5.13], [6.04, 4.94, 2.62], [8.25, 10.54, 4.77], [8.8, 8.49, 9.15], [0.0, 7.44, 3.99], [0.77, 7.69, 0.77], [4.16, 9.27, 0.22], [1.01, 0.47, 9.62], [3.44, 7.75, 3.41], [0.72, 4.33, 2.39]], "O": [[7.58, 6.12, 5.43], [3.36, 6.49, 5.04], [1.59, 6.84, 2.73], [6.53, 9.64, 5.39], [0.69, 9.19, 2.53], [2.23, 2.34, 6.04], [5.35, 4.62, 0.77], [3.57, 5.46, 9.31], [7.27, 1.13, 6.45], [1.27, 8.21, 5.55], [10.09, 8.84, 7.5], [2.89, 10.39, 9.7], [4.05, 1.98, 0.58], [1.13, 0.78, 0.94], [9.54, 7.77, 2.01], [4.92, 6.59, 7.11], [1.7, 2.35, 2.92], [7.13, 2.03, 9.04], [7.72, 9.55, 2.91], [0.53, 5.06, 8.37], [5.43, 10.39, 9.48], [4.37, 6.15, 2.6], [10.13, 3.2, 1.36], [1.44, 4.28, 4.36], [6.38, 5.14, 8.56], [6.99, 1.3, 3.74], [5.33, 7.64, 0.48], [2.76, 4.62, 7.07], [8.15, 10.48, 8.67], [10.35, 6.17, 5.65], [8.92, 6.49, 8.0], [5.01, 3.96, 6.15], [9.77, 0.82, 6.0], [8.85, 0.95, 0.82], [0.01, 5.68, 0.76], [9.57, 9.0, 4.79], [2.29, 2.19, 9.08], [7.03, 8.36, 7.97], [7.84, 9.15, 0.36], [6.77, 2.26, 0.99], [5.39, 8.41, 3.2], [4.51, 1.13, 7.58], [4.51, 3.64, 3.48], [3.81, 1.02, 2.91], [4.9, 3.22, 9.06], [4.83, 1.2, 5.13], [1.58, 10.5, 7.34], [3.19, 9.32, 2.0], [10.48, 1.86, 8.6], [2.56, 4.36, 1.42], [3.63, 9.37, 4.7], [1.45, 0.28, 4.71], [10.42, 9.44, 10.45], [7.8, 4.43, 1.43], [9.66, 0.8, 3.27], [0.09, 7.29, 9.45], [7.81, 3.54, 6.47], [9.72, 5.62, 3.26], [7.21, 3.9, 3.92], [5.67, 10.17, 1.41], [10.32, 3.34, 6.39], [7.13, 6.67, 2.43], [4.33, 9.32, 7.1], [8.73, 3.95, 9.26], [2.68, 7.6, 0.23], [2.37, 7.42, 7.79], [9.65, 3.22, 3.87], [8.36, 6.61, 10.44]], "Ti": [[3.5, 2.71, 2.11], [3.58, 7.72, 6.58], [8.74, 6.08, 1.6], [6.6, 8.38, 1.76], [0.36, 9.8, 6.14], [3.99, 1.55, 9.31], [9.69, 5.45, 9.52], [4.54, 4.73, 8.02]]}}, "density": {"method": "The volume that VASP's r²SCAN+rVV10 gave after the learned potential's quench.", "known_error": "It was 4% from the measured density (root mean square) in 45 oxide glasses and dense films.", "g_per_cm3": 8.55}, "thermal_conductivity": {"method": "Calculated by the harmonic theory of Allen and Feldman, in r²SCAN+rVV10 without spin, by our plane-wave PAW DFT code. That relaxed the cell's atoms again at its volume, to 0.003 eV/Å, and found its force constants by perturbation theory, at 500 eV and Γ. They were interpolated to 4×4×4 wavevectors, with the long-ranged forces of the Born charges. A mode's diffusivity sums its couplings to the others by the heat flux, and we gave that sum's delta function a Gaussian's standard deviation of 1.2 meV, which is four spacings of the lower half of the modes. The modes have Bose–Einstein statistics, and the structure is frozen at every temperature. Anharmonicity, the long free paths of sound waves, any electrons' heat and a film's interfaces are left out.", "known_error": "It usually reads low, and it failed its check on films. For about 55 bulk oxide glasses at room temperature, it gave a median 0.8 of the measured value, and 0.65 to 1.1 for eight in ten. About a quarter of those were measured as diffusivities, which we multiplied by our own heat capacities. For 19 oxide and nitride films the median was 0.8 too, but that range was 0.5 to 1.6, and it predicted the changes between one laboratory's films no better than assuming none. In–Zn and In–Ga–Zn oxides read 0.45 to 0.75, and no oxide of Hf or Zr could be checked. Other temperatures are nearly unchecked, and the cold values can be much lower still, as Si₃N₄'s was at 100 K.", "cautions": ["Some of these results are doubtful; see the notes after them."], "at_300_k_w_per_m_k": 0.869, "along_x_y_and_z_at_300_k_w_per_m_k": [0.881, 0.883, 0.842], "by_temperature_w_per_m_k": {"100 K": 0.398, "150 K": 0.569, "200 K": 0.702, "250 K": 0.799, "300 K": 0.869, "400 K": 0.956, "500 K": 1.0, "600 K": 1.03}, "notes_on_the_results": {"cautions": ["In this cell, the Bragg reflections are near or over our limit for a glass, so there may be some crystalline order."]}}, "dielectric_response": {"method": "Perturbation theory in r²SCAN+rVV10 by our DFT code, on a shifted 2×2×2 mesh, with the ions' part from the harmonic modes at Γ. One soft mode can dominate that part in a cell.", "known_error": "These weren't themselves checked against measurements. In 356 oxide cells both constants were a median 2% above those of a method in VASP, whose static constant erred by about 25% against measured oxides. That one was 1.6 to 1.8 times too high for five of nine films with much La or Zr, and only 0.4 to 0.6 of the four highest measured constants, those of Nb₂O₅, SrTa₂O₆, LaLuO₃ and a bismuth borate.", "electronic_dielectric_constant": 4.82, "static_dielectric_constant": 25.2, "mean_born_charges_e": {"Hf": 5.15, "O": -2.58, "Ti": 5.17}}, "run_times": ["r²SCAN+rVV10 relaxation, perturbation theory with a field and Allen–Feldman sums in our DFT code (102 atoms): 757 s on 16 vCPUs (AMD EPYC)."]}